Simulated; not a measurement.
{"formula": "Ti4AuSiC2", "space_group": "P-6m2", "property": "relaxed structure and formation energy", "method": {"name": "r²SCAN", "program": "dft", "known_error": "On alloys and other crystals with few anions or none in our tests, it missed measured formation enthalpies by 0.05 eV per atom and volumes by 1.5% on average. Its competing phases and elements may have used any of our builds. Put on one zero, their energies agreed within 0.13 meV per atom in nine of ten, but about one magnetic run in fifty ended in another state."}, "notes": ["A learned potential took the relaxation's first steps, and DFT finished it. No distortion of lower symmetry was looked for, except any that an order of spins or orbitals brings, so the crystal may be unstable against one.", "The values with spin–orbit coupling rest on a further run, with no atom moved. All the others leave it out.", "The hull is built from a list of measured and predicted phases of these elements, in the same method. Most of those were relaxed by a learned potential and then loosely by DFT, which in a few left the potential's cell as it was.", "In our tests the cohesive energies of 22 transition metals missed by 0.4 eV per atom on average, and a compound carries its elements' errors in proportion.", "The states at the Fermi level are averaged over about 0.1 eV.", "A label such as Ti1 counts that element's sites, in the structure's order.", "Our list of phases has no other structure of this formula, so none was compared."], "structure": {"cell": {"a": 3.055, "c": 13.22}, "sites": [["Ti", "2g", 0, 0, 0.3468], ["Ti", "2h", "1/3", "2/3", 0.1702], ["Au", "1a", 0, 0, 0], ["Si", "1d", "1/3", "2/3", 0.5], ["C", "2i", "2/3", "1/3", 0.2571]], "relaxed_in": "r²SCAN", "before_relaxation": {"source": "a calculated one from the Open Quantum Materials Database", "space_group": "P-6m2", "cell": {"a": 3.061, "c": 13.295}, "sites": [["Ti", "2g", 0, 0, 0.3473], ["Ti", "2h", "1/3", "2/3", 0.171], ["Au", "1a", 0, 0, 0], ["Si", "1d", "1/3", "2/3", 0.5], ["C", "2i", "2/3", "1/3", 0.2577]]}}, "values": {"formation_energy_eV_per_atom": -0.802, "energy_above_hull_meV_per_atom": 47, "cohesive_energy_eV_per_atom": 6.06, "band_gap_eV": 0.0, "states_at_fermi_level_per_eV_per_atom": 0.54, "unenhanced_sommerfeld_coefficient_mJ_per_K2_per_mol_of_atoms": 1.27, "density_g_per_cm3": 6.85, "volume_Å3_per_atom": 13.35, "magnetic_order": "none", "formation_energy_with_spin_orbit_eV_per_atom": -0.81, "band_gap_with_spin_orbit_eV": 0.0, "states_at_fermi_level_with_spin_orbit_per_eV_per_atom": 0.56, "dimensions_of_bonding": 3, "is_polar": false, "nearest_neighbours_Å": {"Ti–C": 2.1, "Ti–Si": 2.69, "Ti–Au": 2.86}, "neighbours": {"Ti1": "3 C at 2.13 Å, 3 Si at 2.69 Å and 9 Ti (3 at 2.93 and 6 at 3.05 Å)", "Ti2": "3 C at 2.10 Å, 3 Au at 2.86 Å and 9 Ti (3 at 2.93 and 6 at 3.05 Å)", "Au": "6 Ti at 2.86 Å and 6 Au at 3.05 Å [anticuboctahedron]", "Si": "6 Ti at 2.69 Å", "C": "6 Ti (3 at 2.10 and 3 at 2.13 Å) [CTi₆ octahedron]"}, "shortest_distances_of_other_pairs_Å": {"Si–Si": 3.05}, "lowest_mixture_of_other_formulas": [{"formula": "Ti6C5", "space_group": "C2/m", "share_of_atoms": 0.344, "formation_energy_eV_per_atom": -0.984, "structure_is_from": "Alexandria"}, {"formula": "Ti5Si3C", "space_group": "P6_3/mcm", "share_of_atoms": 0.281, "formation_energy_eV_per_atom": -0.871, "structure_is_from": "the Materials Project"}, {"formula": "Ti3SiC2", "space_group": "P6_3/mmc", "share_of_atoms": 0.188, "formation_energy_eV_per_atom": -0.928, "structure_is_from": "the Materials Project"}, {"formula": "TiAu2", "space_group": "Cmcm", "share_of_atoms": 0.188, "formation_energy_eV_per_atom": -0.489, "structure_is_from": "our own calculations"}], "energy_above_that_mixture_meV_per_atom": 47}, "notes_on_the_results": {"notes": ["Through its 3 C, each Ti shares edges with 3 Ti, and corners with 9 Ti (Ti–C–Ti 92 to 179°). That count leaves out Au and Si.", "The formation energy is relative to ω-Ti (lower in r²SCAN than its usual form), fcc Au, diamond Si and graphite.", "No lower state came from starting with parallel or opposed spins."]}, "run_times": {"relaxation_and_ground_state": ["The learned potential PET-MAD, first guess at the structure, which DFT may not use (8 atoms): 18 s on 4 vCPUs (Intel Xeon).", "r²SCAN single point, 9 runs: from 9 s (8 atoms, 432 k-points, light settings) to 41 s (16 atoms, 288 k-points, spin-polarised, light settings) on 4 vCPUs (AMD EPYC), summing to 2.6 min.", "r²SCAN single point, 2 runs (16 atoms, spin-polarised, light settings): 15 s (216 k-points) and 22 s (288 k-points) on 16 vCPUs (AMD EPYC).", "r²SCAN relaxation (8 atoms, 432 k-points, 5 steps): 19 s on 4 vCPUs (AMD EPYC).", "r²SCAN single point with band energies (8 atoms, 507 k-points, bands at 164 k-points): 20 s on 4 vCPUs (AMD EPYC).", "r²SCAN single point with density of states (8 atoms, 300 k-points, 2,400-point k-mesh for the density of states): 11 s on 4 vCPUs (AMD EPYC).", "r²SCAN+SOC single point with density of states (8 atoms, 300 k-points, 2,400-point k-mesh for the density of states): 21 s on 16 vCPUs (AMD EPYC).", "Together these used 31 vCPU-minutes."]}}